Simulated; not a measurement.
{"material": "amorphous Si₀.₈Tm₀.₂O₁.₉ on 4H-SiC", "family": "amorphous insulators on GaN and silicon carbide", "design": {"channel": "4H-SiC", "host": "Si", "guest": "Tm", "share": 0.2, "nitrogen": 0}, "what": "one periodic stack of amorphous Si₀.₈Tm₀.₂O₁.₉ and 4H-SiC(0001), with two interfaces", "formula": "Tm8C120H24O88Si152", "method": "Quenched from the melt with the learned potential PET-MAD, and partly relaxed in r²SCAN (our DFT code) with the channel's inner planes held. The barriers use this stack's line-up, HSE06 edges for the channel, and dielectric-dependent PBE0 edges for the vibrating glass. The channel is two mirrored halves, whose backs are capped with hydrogen and face each other across a gap.", "check_against_measurements": {"summary": "Barriers for holes were compared with 18 photoemission values from three groups, mostly of simple oxides on GaN. A change of insulator within one group's values was 0.63 eV off, against 1.03 eV for predicting no change, but among the metal oxides alone it was hardly better than predicting no change. Barriers for electrons failed the same check (1.6 eV off, no better than no change), and oxynitrides, the interface's own dipole and the other properties are unchecked.", "properties": {"barrier for holes": {"bar": "missed, with an error in a change of 0.63 eV, where 0.5 was allowed and predicting no change gives 1.03", "least_change_taken_as_resolved": "0.65 eV"}}, "failed": {"barrier for electrons": "an error in a change of 1.63 eV, against a bar of 0.50 and 1.60 for predicting no change"}}, "known_limit": "Against 12 measured cases on GaN and SiC, ten of this method's conduction edges were within about 0.8 eV, as often high as low. MgO's was about 3 eV too low, and that of an oxide of Al and Ti 1.5 eV too high. So a change in the barrier for electrons between insulators was no better than predicting none. Where our DFT code holds a lanthanide's 4f shell in the core, it uses pslibrary's PAW files with an added f projector. That projector was set by agreement with VASP, so a repeat in VASP isn't wholly independent.", "caveats": ["The learned potential treated Tm as Lu. DFT has Tm with its 4f shell in the core, so the edges leave out any 4f levels.", "By our own rule, a cell is partly crystallised if its cations' strongest Bragg peak is over half a perfect crystal's. Glassy ones have 0.15 to 0.4 of it, and some lie between.", "The hybrid's gaps of these glasses can miss those of real films by about 2 eV either way. Silica's is 9.9 eV against a measured 8.9 (Afanas'ev and Stesmans, 2000), and MgO's barriers on GaN are 2.3 eV for holes and 0.1 for electrons, against a measured 1.2 and 2.8 (Supardan and colleagues, 2019)."], "against_photoemission": "This very pair wasn't compared. In the check's SiO₂ on 4H-SiC, the insulator's conduction edge over the channel's valence edge is 0.13 eV above one group's measured value, and the barrier for holes is 0.88 eV above one group's measured value. This design may miss by another amount.", "quench_ps": 13.8, "partly_crystallised": false, "strongest_bragg_peak_of_the_cations": 0.186, "barriers_ev": {"electrons": 2.118, "holes": 3.155}, "r2scan_gap_at_one_k_point_ev": 2.73, "largest_force_left_ev_angstrom": 0.025, "structure_from_learned_potential": {"lattice_angstrom": [[9.228, 5.328, 0.0], [-9.228, 5.328, 0.0], [0.0, 0.0, 47.395]], "sites_fractional": [["Si", 0.0004, 0.5017, 0.5782], ["Si", 0.1587, 0.835, 0.5778], ["Si", 0.9966, 0.0052, 0.5789], ["Si", 0.1671, 0.3389, 0.5786], ["Si", 0.329, 0.6676, 0.5784], ["Si", 0.3356, 0.1671, 0.5791], ["Si", 0.4999, 0.5019, 0.5777], ["Si", 0.659, 0.8351, 0.5776], ["Si", 0.497, 0.0026, 0.5776], ["Si", 0.6715, 0.3356, 0.5787], ["Si", 0.8262, 0.6698, 0.5791], ["Si", 0.8339, 0.1674, 0.5784], ["C", 0.1642, 0.6697, 0.5649], ["C", 0.3291, 0.9999, 0.5647], ["C", 0.1682, 0.1705, 0.5666], ["C", 0.3334, 0.5026, 0.5649], ["C", 0.4939, 0.8345, 0.5648], ["C", 0.5018, 0.3342, 0.5656], ["C", 0.6631, 0.6697, 0.5645], ["C", 0.8296, 0.0001, 0.5648], ["C", 0.6673, 0.1678, 0.5651], ["C", 0.8344, 0.5051, 0.5659], ["C", 0.9933, 0.8362, 0.5654], ["C", 0.9991, 0.3345, 0.5647], ["Si", 0.1663, 0.6673, 0.5251], ["Si", 0.3325, 0.9998, 0.525], ["Si", 0.1672, 0.1675, 0.5257], ["Si", 0.3333, 0.5004, 0.5251], ["Si", 0.4985, 0.8332, 0.525], ["Si", 0.5003, 0.3332, 0.5254], ["Si", 0.6663, 0.6674, 0.5249], ["Si", 0.8327, 0.9998, 0.5251], ["Si", 0.6671, 0.167, 0.5252], ["Si", 0.8336, 0.501, 0.5255], ["Si", 0.9983, 0.8337, 0.5253], ["Si", 0.9997, 0.3334, 0.5251], ["C", 0.1667, 0.5, 0.5119], ["C", 0.3333, 0.8333, 0.5119], ["C", 0.1667, 1.0, 0.5119], ["C", 0.3333, 0.3333, 0.5119], ["C", 0.5, 0.6667, 0.5119], ["C", 0.5, 0.1667, 0.5119], ["C", 0.6667, 0.5, 0.5119], ["C", 0.8333, 0.8333, 0.5119], ["C", 0.6667, 1.0, 0.5119], ["C", 0.8333, 0.3333, 0.5119], ["C", 0.0, 0.6667, 0.5119], ["C", 0.0, 0.1667, 0.5119], ["Si", 0.1667, 0.5, 0.472], ["Si", 0.3333, 0.8333, 0.472], ["Si", 0.1667, 1.0, 0.472], ["Si", 0.3333, 0.3333, 0.472], ["Si", 0.5, 0.6667, 0.472], ["Si", 0.5, 0.1667, 0.472], ["Si", 0.6667, 0.5, 0.472], ["Si", 0.8333, 0.8333, 0.472], ["Si", 0.6667, 1.0, 0.472], ["Si", 0.8333, 0.3333, 0.472], ["Si", 0.0, 0.6667, 0.472], ["Si", 0.0, 0.1667, 0.472], ["C", 0.1667, 0.6667, 0.4586], ["C", 0.3333, 0.0, 0.4586], ["C", 0.1667, 0.1667, 0.4586], ["C", 0.3333, 0.5, 0.4586], ["C", 0.5, 0.8333, 0.4586], ["C", 0.5, 0.3333, 0.4586], ["C", 0.6667, 0.6667, 0.4586], ["C", 0.8333, 0.0, 0.4586], ["C", 0.6667, 0.1667, 0.4586], ["C", 0.8333, 0.5, 0.4586], ["C", 0.0, 0.8333, 0.4586], ["C", 0.0, 0.3333, 0.4586], ["Si", 0.1667, 0.6667, 0.4188], ["Si", 0.3333, 0.0, 0.4188], ["Si", 0.1667, 0.1667, 0.4188], ["Si", 0.3333, 0.5, 0.4188], ["Si", 0.5, 0.8333, 0.4188], ["Si", 0.5, 0.3333, 0.4188], ["Si", 0.6667, 0.6667, 0.4188], ["Si", 0.8333, 0.0, 0.4188], ["Si", 0.6667, 0.1667, 0.4188], ["Si", 0.8333, 0.5, 0.4188], ["Si", 0.0, 0.8333, 0.4188], ["Si", 0.0, 0.3333, 0.4188], ["C", 1.0, 0.5, 0.4057], ["C", 0.1667, 0.8333, 0.4057], ["C", 0.0, 0.0, 0.4057], ["C", 0.1667, 0.3333, 0.4057], ["C", 0.3333, 0.6667, 0.4057], ["C", 0.3333, 0.1667, 0.4057], ["C", 0.5, 0.5, 0.4057], ["C", 0.6667, 0.8333, 0.4057], ["C", 0.5, 1.0, 0.4057], ["C", 0.6667, 0.3333, 0.4057], ["C", 0.8333, 0.6667, 0.4057], ["C", 0.8333, 0.1667, 0.4057], ["Si", 1.0, 0.5, 0.3657], ["Si", 0.1667, 0.8333, 0.3657], ["Si", 0.0, 0.0, 0.3657], ["Si", 0.1667, 0.3333, 0.3657], ["Si", 0.3333, 0.6667, 0.3657], ["Si", 0.3333, 0.1667, 0.3657], ["Si", 0.5, 0.5, 0.3657], ["Si", 0.6667, 0.8333, 0.3657], ["Si", 0.5, 1.0, 0.3657], ["Si", 0.6667, 0.3333, 0.3657], ["Si", 0.8333, 0.6667, 0.3657], ["Si", 0.8333, 0.1667, 0.3657], ["C", 0.1667, 0.6667, 0.3524], ["C", 0.3333, 0.0, 0.3524], ["C", 0.1667, 0.1667, 0.3524], ["C", 0.3333, 0.5, 0.3524], ["C", 0.5, 0.8333, 0.3524], ["C", 0.5, 0.3333, 0.3524], ["C", 0.6667, 0.6667, 0.3524], ["C", 0.8333, 0.0, 0.3524], ["C", 0.6667, 0.1667, 0.3524], ["C", 0.8333, 0.5, 0.3524], ["C", 0.0, 0.8333, 0.3524], ["C", 0.0, 0.3333, 0.3524], ["H", 0.1667, 0.6667, 0.3298], ["H", 0.3333, 0.0, 0.3298], ["H", 0.1667, 0.1667, 0.3298], ["H", 0.3333, 0.5, 0.3298], ["H", 0.5, 0.8333, 0.3298], ["H", 0.5, 0.3333, 0.3298], ["H", 0.6667, 0.6667, 0.3298], ["H", 0.8333, 0.0, 0.3298], ["H", 0.6667, 0.1667, 0.3298], ["H", 0.8333, 0.5, 0.3298], ["H", 0.0, 0.8333, 0.3298], ["H", 0.0, 0.3333, 0.3298], ["Si", 0.9998, 0.4977, 0.0001], ["Si", 0.1677, 0.8359, 0.002], ["Si", 0.0031, 0.9994, 0.9996], ["Si", 0.1653, 0.3363, 0.999], ["Si", 0.3344, 0.6737, 0.0012], ["Si", 0.3363, 0.1749, 0.9984], ["Si", 0.5038, 0.5073, 0.9985], ["Si", 0.6684, 0.8349, 0.0005], ["Si", 0.503, 0.0043, 0.001], ["Si", 0.6669, 0.333, 0.0004], ["Si", 0.8401, 0.6719, 0.0002], ["Si", 0.8316, 0.1672, 0.0019], ["C", 0.1651, 0.6665, 0.0138], ["C", 0.3357, 0.0049, 0.0127], ["C", 0.1667, 0.1698, 0.0121], ["C", 0.3345, 0.503, 0.012], ["C", 0.5029, 0.8372, 0.0139], ["C", 0.5033, 0.3401, 0.0125], ["C", 0.6703, 0.6689, 0.0129], ["C", 0.836, 0.001, 0.0127], ["C", 0.667, 0.1689, 0.0152], ["C", 0.8345, 0.5015, 0.0124], ["C", 0.0018, 0.8361, 0.015], ["C", 0.0003, 0.3334, 0.0138], ["Si", 0.166, 0.6663, 0.0535], ["Si", 0.3339, 0.0014, 0.0529], ["Si", 0.1665, 0.1672, 0.0525], ["Si", 0.3335, 0.5001, 0.0527], ["Si", 0.5007, 0.8342, 0.0535], ["Si", 0.5006, 0.3348, 0.0527], ["Si", 0.6672, 0.6666, 0.053], ["Si", 0.834, 1.0, 0.053], ["Si", 0.6664, 0.1671, 0.054], ["Si", 0.8335, 0.5002, 0.0529], ["Si", 1.0, 0.8339, 0.0538], ["Si", 0.0003, 0.3333, 0.0534], ["C", 0.1667, 0.5, 0.0663], ["C", 0.3333, 0.8333, 0.0663], ["C", 0.1667, 1.0, 0.0663], ["C", 0.3333, 0.3333, 0.0663], ["C", 0.5, 0.6667, 0.0663], ["C", 0.5, 0.1667, 0.0663], ["C", 0.6667, 0.5, 0.0663], ["C", 0.8333, 0.8333, 0.0663], ["C", 0.6667, 1.0, 0.0663], ["C", 0.8333, 0.3333, 0.0663], ["C", 0.0, 0.6667, 0.0663], ["C", 0.0, 0.1667, 0.0663], ["Si", 0.1667, 0.5, 0.1062], ["Si", 0.3333, 0.8333, 0.1062], ["Si", 0.1667, 1.0, 0.1062], ["Si", 0.3333, 0.3333, 0.1062], ["Si", 0.5, 0.6667, 0.1062], ["Si", 0.5, 0.1667, 0.1062], ["Si", 0.6667, 0.5, 0.1062], ["Si", 0.8333, 0.8333, 0.1062], ["Si", 0.6667, 1.0, 0.1062], ["Si", 0.8333, 0.3333, 0.1062], ["Si", 0.0, 0.6667, 0.1062], ["Si", 0.0, 0.1667, 0.1062], ["C", 0.1667, 0.6667, 0.1196], ["C", 0.3333, 0.0, 0.1196], ["C", 0.1667, 0.1667, 0.1196], ["C", 0.3333, 0.5, 0.1196], ["C", 0.5, 0.8333, 0.1196], ["C", 0.5, 0.3333, 0.1196], ["C", 0.6667, 0.6667, 0.1196], ["C", 0.8333, 0.0, 0.1196], ["C", 0.6667, 0.1667, 0.1196], ["C", 0.8333, 0.5, 0.1196], ["C", 0.0, 0.8333, 0.1196], ["C", 0.0, 0.3333, 0.1196], ["Si", 0.1667, 0.6667, 0.1594], ["Si", 0.3333, 0.0, 0.1594], ["Si", 0.1667, 0.1667, 0.1594], ["Si", 0.3333, 0.5, 0.1594], ["Si", 0.5, 0.8333, 0.1594], ["Si", 0.5, 0.3333, 0.1594], ["Si", 0.6667, 0.6667, 0.1594], ["Si", 0.8333, 0.0, 0.1594], ["Si", 0.6667, 0.1667, 0.1594], ["Si", 0.8333, 0.5, 0.1594], ["Si", 0.0, 0.8333, 0.1594], ["Si", 0.0, 0.3333, 0.1594], ["C", 1.0, 0.5, 0.1725], ["C", 0.1667, 0.8333, 0.1725], ["C", 0.0, 0.0, 0.1725], ["C", 0.1667, 0.3333, 0.1725], ["C", 0.3333, 0.6667, 0.1725], ["C", 0.3333, 0.1667, 0.1725], ["C", 0.5, 0.5, 0.1725], ["C", 0.6667, 0.8333, 0.1725], ["C", 0.5, 1.0, 0.1725], ["C", 0.6667, 0.3333, 0.1725], ["C", 0.8333, 0.6667, 0.1725], ["C", 0.8333, 0.1667, 0.1725], ["Si", 1.0, 0.5, 0.2125], ["Si", 0.1667, 0.8333, 0.2125], ["Si", 0.0, 0.0, 0.2125], ["Si", 0.1667, 0.3333, 0.2125], ["Si", 0.3333, 0.6667, 0.2125], ["Si", 0.3333, 0.1667, 0.2125], ["Si", 0.5, 0.5, 0.2125], ["Si", 0.6667, 0.8333, 0.2125], ["Si", 0.5, 1.0, 0.2125], ["Si", 0.6667, 0.3333, 0.2125], ["Si", 0.8333, 0.6667, 0.2125], ["Si", 0.8333, 0.1667, 0.2125], ["C", 0.1667, 0.6667, 0.2258], ["C", 0.3333, 0.0, 0.2258], ["C", 0.1667, 0.1667, 0.2258], ["C", 0.3333, 0.5, 0.2258], ["C", 0.5, 0.8333, 0.2258], ["C", 0.5, 0.3333, 0.2258], ["C", 0.6667, 0.6667, 0.2258], ["C", 0.8333, 0.0, 0.2258], ["C", 0.6667, 0.1667, 0.2258], ["C", 0.8333, 0.5, 0.2258], ["C", 0.0, 0.8333, 0.2258], ["C", 0.0, 0.3333, 0.2258], ["H", 0.1667, 0.6667, 0.2484], ["H", 0.3333, 0.0, 0.2484], ["H", 0.1667, 0.1667, 0.2484], ["H", 0.3333, 0.5, 0.2484], ["H", 0.5, 0.8333, 0.2484], ["H", 0.5, 0.3333, 0.2484], ["H", 0.6667, 0.6667, 0.2484], ["H", 0.8333, 0.0, 0.2484], ["H", 0.6667, 0.1667, 0.2484], ["H", 0.8333, 0.5, 0.2484], ["H", 0.0, 0.8333, 0.2484], ["H", 0.0, 0.3333, 0.2484], ["O", 0.7752, 0.496, 0.7255], ["O", 0.2842, 0.5315, 0.7304], ["O", 0.6656, 0.3082, 0.9659], ["O", 0.3065, 0.9527, 0.6524], ["O", 0.3265, 0.4295, 0.8989], ["O", 0.2252, 0.8787, 0.8733], ["Si", 0.1109, 0.1344, 0.8461], ["O", 0.4727, 0.7015, 0.9238], ["O", 0.7607, 0.5885, 0.7866], ["Si", 0.9204, 0.6065, 0.7885], ["Si", 0.326, 0.0241, 0.8512], ["O", 0.0124, 0.1966, 0.6592], ["Si", 0.1169, 0.2803, 0.7902], ["O", 0.9823, 0.0246, 0.7042], ["O", 0.6625, 0.4749, 0.6543], ["O", 0.0557, 0.9198, 0.6626], ["Si", 0.6366, 0.8376, 0.6457], ["O", 0.3069, 0.0806, 0.9109], ["O", 0.1331, 0.8377, 0.6115], ["O", 0.0062, 0.9746, 0.965], ["Si", 0.4942, 0.4591, 0.8234], ["O", 0.2923, 0.9313, 0.8227], ["O", 0.3467, 0.9814, 0.7538], ["Si", 0.8844, 0.3338, 0.772], ["O", 0.4948, 0.2357, 0.7263], ["O", 0.2844, 0.7493, 0.6932], ["O", 0.6408, 0.5159, 0.8438], ["O", 0.8464, 0.1617, 0.6129], ["O", 0.1541, 0.3485, 0.9641], ["Si", 0.3811, 0.0631, 0.724], ["O", 0.1522, 0.8333, 0.9679], ["O", 0.4198, 0.71, 0.769], ["O", 0.9979, 0.478, 0.9657], ["O", 0.3509, 0.1566, 0.6135], ["O", 0.7003, 0.8003, 0.8597], ["Si", 0.136, 0.6218, 0.68], ["O", 0.0201, 0.3977, 0.7507], ["O", 0.7872, 0.0694, 0.8379], ["O", 0.5126, 0.5345, 0.9633], ["O", 0.7949, 0.9655, 0.6532], ["O", 0.9163, 0.4539, 0.7965], ["Si", 0.0716, 0.4126, 0.9441], ["O", 0.9929, 0.0246, 0.6132], ["Si", 0.6895, 0.342, 0.647], ["Si", 0.1638, 0.5029, 0.6266], ["O", 0.1685, 0.3624, 0.6132], ["O", 0.8169, 0.9207, 0.797], ["O", 0.6837, 0.1671, 0.9204], ["Si", 0.4562, 0.855, 0.6944], ["O", 0.8138, 0.0572, 0.8913], ["Tm", 0.1656, 0.7014, 0.842], ["O", 0.9869, 0.7046, 0.8173], ["Si", 0.0635, 0.9368, 0.6971], ["O", 0.2231, 0.4508, 0.7987], ["Si", 0.2442, 0.4254, 0.8696], ["Si", 0.4505, 0.6465, 0.7385], ["O", 0.0722, 0.6901, 0.6579], ["Si", 0.0138, 0.8333, 0.9527], ["Tm", 0.7866, 0.742, 0.8198], ["Si", 0.3247, 0.6999, 0.9338], ["O", 0.5172, 0.7831, 0.7172], ["O", 0.4927, 0.1196, 0.8579], ["Si", 0.595, 0.6892, 0.9441], ["O", 0.1623, 0.2694, 0.7585], ["Si", 0.7809, 0.0451, 0.8039], ["O", 0.4943, 0.013, 0.6119], ["Tm", 0.7114, 0.2614, 0.7083], ["O", 0.6229, 0.686, 0.6546], ["Si", 0.8296, 0.2126, 0.901], ["Tm", 0.5652, 0.5877, 0.8852], ["Tm", 0.4171, 0.9194, 0.7876], ["Tm", 0.3776, 0.2871, 0.9248], ["Si", 0.1365, 0.8499, 0.6454], ["O", 0.8106, 0.1645, 0.9676], ["O", 0.5363, 0.5659, 0.7451], ["O", 0.5131, 0.5063, 0.612], ["O", 0.5247, 0.0225, 0.9664], ["O", 0.0574, 0.837, 0.9198], ["O", 0.3747, 0.4386, 0.8476], ["O", 0.9644, 0.9833, 0.854], ["O", 0.7996, 0.6661, 0.6135], ["O", 0.25, 0.1222, 0.8533], ["O", 0.2027, 0.5476, 0.8635], ["O", 0.3362, 0.6993, 0.9677], ["Si", 0.9661, 0.1601, 0.6927], ["O", 0.8672, 0.6926, 0.9656], ["O", 0.9697, 0.2931, 0.9216], ["O", 0.6332, 0.8347, 0.6114], ["O", 0.5241, 0.8653, 0.6635], ["O", 0.3109, 0.8304, 0.9204], ["O", 0.694, 0.3365, 0.6125], ["O", 0.1189, 0.1703, 0.8126], ["O", 0.9276, 0.2178, 0.7906], ["O", 0.1658, 0.5129, 0.6605], ["O", 0.7332, 0.2763, 0.7575], ["O", 0.1829, 0.5499, 0.9255], ["Tm", 0.5944, 0.4142, 0.7569], ["O", 0.4879, 0.014, 0.7058], ["Si", 0.8075, 0.9742, 0.8625], ["O", 0.978, 0.7785, 0.7119], ["Si", 0.369, 0.6137, 0.7981], ["O", 0.1083, 0.2622, 0.8638], ["O", 0.5376, 0.1939, 0.6552], ["O", 0.3292, 0.7175, 0.8155], ["O", 0.232, 0.0213, 0.7074], ["O", 0.663, 0.8237, 0.9661], ["Si", 0.1448, 0.3766, 0.7352], ["Si", 0.6687, 0.1646, 0.9539], ["Si", 0.4231, 0.0813, 0.6331], ["O", 0.0024, 0.661, 0.7584], ["O", 0.3064, 0.6468, 0.6129], ["O", 0.1066, 0.3029, 0.7056], ["O", 0.515, 0.6123, 0.809], ["O", 0.8227, 0.1484, 0.7054], ["O", 0.5661, 0.3952, 0.8991], ["O", 0.6379, 0.0336, 0.792], ["Si", 0.6517, 0.5852, 0.6334], ["O", 0.0278, 0.5596, 0.7067], ["O", 0.8289, 0.3169, 0.8771], ["Tm", 0.6469, 0.3271, 0.8668], ["O", 0.696, 0.6835, 0.9204], ["Si", 0.918, 0.0921, 0.634], ["Si", 0.9414, 0.6242, 0.7251], ["Si", 0.2267, 0.9107, 0.9083], ["O", 0.4743, 0.347, 0.7999], ["O", 0.8051, 0.346, 0.6681], ["O", 0.0209, 0.4991, 0.6125], ["O", 0.3436, 0.201, 0.9654]]}, "structure_after_r2scan": {"lattice_angstrom": [[9.228, 5.328, 0.0], [-9.228, 5.328, 0.0], [0.0, 0.0, 47.395]], "sites_fractional": [["Si", 0.0008, 0.4988, 0.578], ["Si", 0.1591, 0.8314, 0.5776], ["Si", 0.9963, 0.0012, 0.5785], ["Si", 0.1672, 0.3354, 0.578], ["Si", 0.3294, 0.6646, 0.5781], ["Si", 0.3352, 0.1635, 0.579], ["Si", 0.5006, 0.499, 0.5778], ["Si", 0.6592, 0.8317, 0.5773], ["Si", 0.4975, 0.9999, 0.5774], ["Si", 0.6712, 0.3325, 0.5783], ["Si", 0.8269, 0.6667, 0.5787], ["Si", 0.8346, 0.1649, 0.5781], ["C", 0.1645, 0.6672, 0.5648], ["C", 0.3292, 0.9969, 0.5647], ["C", 0.1681, 0.1672, 0.5665], ["C", 0.3343, 0.4999, 0.5648], ["C", 0.4944, 0.8322, 0.5648], ["C", 0.5013, 0.3313, 0.5657], ["C", 0.6634, 0.667, 0.5644], ["C", 0.8295, 0.9973, 0.5647], ["C", 0.6676, 0.1653, 0.565], ["C", 0.8345, 0.5022, 0.5658], ["C", 0.9942, 0.8334, 0.5653], ["C", 0.9991, 0.3319, 0.5644], ["Si", 0.1664, 0.6669, 0.5251], ["Si", 0.3324, 0.9992, 0.5251], ["Si", 0.1672, 0.1669, 0.5257], ["Si", 0.3337, 0.5, 0.5251], ["Si", 0.4984, 0.8328, 0.525], ["Si", 0.5002, 0.3326, 0.5255], ["Si", 0.6663, 0.6669, 0.5249], ["Si", 0.8325, 0.9992, 0.5251], ["Si", 0.6672, 0.1665, 0.5252], ["Si", 0.8339, 0.5006, 0.5255], ["Si", 0.9983, 0.8332, 0.5253], ["Si", 0.9996, 0.3329, 0.525], ["C", 0.1667, 0.5, 0.5119], ["C", 0.3333, 0.8333, 0.5119], ["C", 0.1667, 1.0, 0.5119], ["C", 0.3333, 0.3333, 0.5119], ["C", 0.5, 0.6667, 0.5119], ["C", 0.5, 0.1667, 0.5119], ["C", 0.6667, 0.5, 0.5119], ["C", 0.8333, 0.8333, 0.5119], ["C", 0.6667, 1.0, 0.5119], ["C", 0.8333, 0.3333, 0.5119], ["C", 0.0, 0.6667, 0.5119], ["C", 0.0, 0.1667, 0.5119], ["Si", 0.1667, 0.5, 0.472], ["Si", 0.3333, 0.8333, 0.472], ["Si", 0.1667, 1.0, 0.472], ["Si", 0.3333, 0.3333, 0.472], ["Si", 0.5, 0.6667, 0.472], ["Si", 0.5, 0.1667, 0.472], ["Si", 0.6667, 0.5, 0.472], ["Si", 0.8333, 0.8333, 0.472], ["Si", 0.6667, 1.0, 0.472], ["Si", 0.8333, 0.3333, 0.472], ["Si", 0.0, 0.6667, 0.472], ["Si", 0.0, 0.1667, 0.472], ["C", 0.1667, 0.6667, 0.4586], ["C", 0.3333, 0.0, 0.4586], ["C", 0.1667, 0.1667, 0.4586], ["C", 0.3333, 0.5, 0.4586], ["C", 0.5, 0.8333, 0.4586], ["C", 0.5, 0.3333, 0.4586], ["C", 0.6667, 0.6667, 0.4586], ["C", 0.8333, 0.0, 0.4586], ["C", 0.6667, 0.1667, 0.4586], ["C", 0.8333, 0.5, 0.4586], ["C", 0.0, 0.8333, 0.4586], ["C", 0.0, 0.3333, 0.4586], ["Si", 0.1667, 0.6667, 0.4188], ["Si", 0.3333, 0.0, 0.4188], ["Si", 0.1667, 0.1667, 0.4188], ["Si", 0.3333, 0.5, 0.4188], ["Si", 0.5, 0.8333, 0.4188], ["Si", 0.5, 0.3333, 0.4188], ["Si", 0.6667, 0.6667, 0.4188], ["Si", 0.8333, 0.0, 0.4188], ["Si", 0.6667, 0.1667, 0.4188], ["Si", 0.8333, 0.5, 0.4188], ["Si", 0.0, 0.8333, 0.4188], ["Si", 0.0, 0.3333, 0.4188], ["C", 1.0, 0.5, 0.4057], ["C", 0.1667, 0.8333, 0.4057], ["C", 0.0, 0.0, 0.4057], ["C", 0.1667, 0.3333, 0.4057], ["C", 0.3333, 0.6667, 0.4057], ["C", 0.3333, 0.1667, 0.4057], ["C", 0.5, 0.5, 0.4057], ["C", 0.6667, 0.8333, 0.4057], ["C", 0.5, 1.0, 0.4057], ["C", 0.6667, 0.3333, 0.4057], ["C", 0.8333, 0.6667, 0.4057], ["C", 0.8333, 0.1667, 0.4057], ["Si", 1.0, 0.5, 0.3657], ["Si", 0.1667, 0.8333, 0.3657], ["Si", 0.0, 0.0, 0.3657], ["Si", 0.1667, 0.3333, 0.3657], ["Si", 0.3333, 0.6667, 0.3657], ["Si", 0.3333, 0.1667, 0.3657], ["Si", 0.5, 0.5, 0.3657], ["Si", 0.6667, 0.8333, 0.3657], ["Si", 0.5, 1.0, 0.3657], ["Si", 0.6667, 0.3333, 0.3657], ["Si", 0.8333, 0.6667, 0.3657], ["Si", 0.8333, 0.1667, 0.3657], ["C", 0.1667, 0.6667, 0.3524], ["C", 0.3333, 0.0, 0.3524], ["C", 0.1667, 0.1667, 0.3524], ["C", 0.3333, 0.5, 0.3524], ["C", 0.5, 0.8333, 0.3524], ["C", 0.5, 0.3333, 0.3524], ["C", 0.6667, 0.6667, 0.3524], ["C", 0.8333, 0.0, 0.3524], ["C", 0.6667, 0.1667, 0.3524], ["C", 0.8333, 0.5, 0.3524], ["C", 0.0, 0.8333, 0.3524], ["C", 0.0, 0.3333, 0.3524], ["H", 0.1667, 0.6667, 0.3298], ["H", 0.3333, 0.0, 0.3298], ["H", 0.1667, 0.1667, 0.3298], ["H", 0.3333, 0.5, 0.3298], ["H", 0.5, 0.8333, 0.3298], ["H", 0.5, 0.3333, 0.3298], ["H", 0.6667, 0.6667, 0.3298], ["H", 0.8333, 0.0, 0.3298], ["H", 0.6667, 0.1667, 0.3298], ["H", 0.8333, 0.5, 0.3298], ["H", 0.0, 0.8333, 0.3298], ["H", 0.0, 0.3333, 0.3298], ["Si", 0.0001, 0.4953, 0.9997], ["Si", 0.168, 0.8337, 0.002], ["Si", 0.0027, 0.997, 0.9994], ["Si", 0.1655, 0.3336, 0.9994], ["Si", 0.334, 0.6706, 0.0012], ["Si", 0.3354, 0.1707, 0.9986], ["Si", 0.5034, 0.5047, 0.9987], ["Si", 0.6678, 0.8322, 0.0003], ["Si", 0.5025, 0.0013, 0.0008], ["Si", 0.6663, 0.33, 0.9998], ["Si", 0.84, 0.6692, 0.0001], ["Si", 0.832, 0.1651, 0.0019], ["C", 0.1651, 0.6645, 0.0136], ["C", 0.3357, 0.0022, 0.0128], ["C", 0.1665, 0.1673, 0.0122], ["C", 0.3346, 0.501, 0.0121], ["C", 0.5025, 0.8346, 0.0136], ["C", 0.503, 0.3374, 0.0122], ["C", 0.6704, 0.6669, 0.0128], ["C", 0.8355, 0.9987, 0.0125], ["C", 0.6668, 0.1668, 0.0149], ["C", 0.8342, 0.4987, 0.0119], ["C", 0.0019, 0.8339, 0.0148], ["C", 0.0003, 0.3314, 0.0138], ["Si", 0.1658, 0.6658, 0.0533], ["Si", 0.334, 0.0008, 0.0529], ["Si", 0.1662, 0.1665, 0.0525], ["Si", 0.3336, 0.4997, 0.0527], ["Si", 0.5006, 0.8338, 0.0533], ["Si", 0.5007, 0.3344, 0.0525], ["Si", 0.6673, 0.6663, 0.0529], ["Si", 0.8339, 0.9994, 0.0529], ["Si", 0.6663, 0.1668, 0.0538], ["Si", 0.8333, 0.4996, 0.0527], ["Si", 0.0, 0.8335, 0.0537], ["Si", 0.0002, 0.333, 0.0533], ["C", 0.1667, 0.5, 0.0663], ["C", 0.3333, 0.8333, 0.0663], ["C", 0.1667, 1.0, 0.0663], ["C", 0.3333, 0.3333, 0.0663], ["C", 0.5, 0.6667, 0.0663], ["C", 0.5, 0.1667, 0.0663], ["C", 0.6667, 0.5, 0.0663], ["C", 0.8333, 0.8333, 0.0663], ["C", 0.6667, 1.0, 0.0663], ["C", 0.8333, 0.3333, 0.0663], ["C", 0.0, 0.6667, 0.0663], ["C", 0.0, 0.1667, 0.0663], ["Si", 0.1667, 0.5, 0.1062], ["Si", 0.3333, 0.8333, 0.1062], ["Si", 0.1667, 1.0, 0.1062], ["Si", 0.3333, 0.3333, 0.1062], ["Si", 0.5, 0.6667, 0.1062], ["Si", 0.5, 0.1667, 0.1062], ["Si", 0.6667, 0.5, 0.1062], ["Si", 0.8333, 0.8333, 0.1062], ["Si", 0.6667, 1.0, 0.1062], ["Si", 0.8333, 0.3333, 0.1062], ["Si", 0.0, 0.6667, 0.1062], ["Si", 0.0, 0.1667, 0.1062], ["C", 0.1667, 0.6667, 0.1196], ["C", 0.3333, 0.0, 0.1196], ["C", 0.1667, 0.1667, 0.1196], ["C", 0.3333, 0.5, 0.1196], ["C", 0.5, 0.8333, 0.1196], ["C", 0.5, 0.3333, 0.1196], ["C", 0.6667, 0.6667, 0.1196], ["C", 0.8333, 0.0, 0.1196], ["C", 0.6667, 0.1667, 0.1196], ["C", 0.8333, 0.5, 0.1196], ["C", 0.0, 0.8333, 0.1196], ["C", 0.0, 0.3333, 0.1196], ["Si", 0.1667, 0.6667, 0.1594], ["Si", 0.3333, 0.0, 0.1594], ["Si", 0.1667, 0.1667, 0.1594], ["Si", 0.3333, 0.5, 0.1594], ["Si", 0.5, 0.8333, 0.1594], ["Si", 0.5, 0.3333, 0.1594], ["Si", 0.6667, 0.6667, 0.1594], ["Si", 0.8333, 0.0, 0.1594], ["Si", 0.6667, 0.1667, 0.1594], ["Si", 0.8333, 0.5, 0.1594], ["Si", 0.0, 0.8333, 0.1594], ["Si", 0.0, 0.3333, 0.1594], ["C", 1.0, 0.5, 0.1725], ["C", 0.1667, 0.8333, 0.1725], ["C", 0.0, 0.0, 0.1725], ["C", 0.1667, 0.3333, 0.1725], ["C", 0.3333, 0.6667, 0.1725], ["C", 0.3333, 0.1667, 0.1725], ["C", 0.5, 0.5, 0.1725], ["C", 0.6667, 0.8333, 0.1725], ["C", 0.5, 1.0, 0.1725], ["C", 0.6667, 0.3333, 0.1725], ["C", 0.8333, 0.6667, 0.1725], ["C", 0.8333, 0.1667, 0.1725], ["Si", 1.0, 0.5, 0.2125], ["Si", 0.1667, 0.8333, 0.2125], ["Si", 0.0, 0.0, 0.2125], ["Si", 0.1667, 0.3333, 0.2125], ["Si", 0.3333, 0.6667, 0.2125], ["Si", 0.3333, 0.1667, 0.2125], ["Si", 0.5, 0.5, 0.2125], ["Si", 0.6667, 0.8333, 0.2125], ["Si", 0.5, 1.0, 0.2125], ["Si", 0.6667, 0.3333, 0.2125], ["Si", 0.8333, 0.6667, 0.2125], ["Si", 0.8333, 0.1667, 0.2125], ["C", 0.1667, 0.6667, 0.2258], ["C", 0.3333, 0.0, 0.2258], ["C", 0.1667, 0.1667, 0.2258], ["C", 0.3333, 0.5, 0.2258], ["C", 0.5, 0.8333, 0.2258], ["C", 0.5, 0.3333, 0.2258], ["C", 0.6667, 0.6667, 0.2258], ["C", 0.8333, 0.0, 0.2258], ["C", 0.6667, 0.1667, 0.2258], ["C", 0.8333, 0.5, 0.2258], ["C", 0.0, 0.8333, 0.2258], ["C", 0.0, 0.3333, 0.2258], ["H", 0.1667, 0.6667, 0.2484], ["H", 0.3333, 0.0, 0.2484], ["H", 0.1667, 0.1667, 0.2484], ["H", 0.3333, 0.5, 0.2484], ["H", 0.5, 0.8333, 0.2484], ["H", 0.5, 0.3333, 0.2484], ["H", 0.6667, 0.6667, 0.2484], ["H", 0.8333, 0.0, 0.2484], ["H", 0.6667, 0.1667, 0.2484], ["H", 0.8333, 0.5, 0.2484], ["H", 0.0, 0.8333, 0.2484], ["H", 0.0, 0.3333, 0.2484], ["O", 0.7793, 0.4815, 0.7252], ["O", 0.2961, 0.5132, 0.7292], ["O", 0.6636, 0.3024, 0.965], ["O", 0.3083, 0.9453, 0.6523], ["O", 0.3392, 0.4204, 0.8987], ["O", 0.2253, 0.8655, 0.8735], ["Si", 0.1217, 0.1204, 0.8456], ["O", 0.4736, 0.6952, 0.9236], ["O", 0.7714, 0.5692, 0.7867], ["Si", 0.9307, 0.5866, 0.7881], ["Si", 0.3337, 0.0073, 0.8517], ["O", 0.0177, 0.1833, 0.6588], ["Si", 0.127, 0.2621, 0.7891], ["O", 0.9815, 0.0066, 0.7043], ["O", 0.6679, 0.4701, 0.6542], ["O", 0.0557, 0.905, 0.663], ["Si", 0.6364, 0.8297, 0.6452], ["O", 0.3111, 0.0729, 0.9103], ["O", 0.1329, 0.8292, 0.6115], ["O", 0.0054, 0.9709, 0.9647], ["Si", 0.5046, 0.445, 0.8232], ["O", 0.3046, 0.9133, 0.8235], ["O", 0.3526, 0.9634, 0.7535], ["Si", 0.8969, 0.3169, 0.7709], ["O", 0.4982, 0.2191, 0.7266], ["O", 0.2849, 0.7335, 0.6943], ["O", 0.6519, 0.5054, 0.8435], ["O", 0.8497, 0.1594, 0.6126], ["O", 0.1548, 0.343, 0.9645], ["Si", 0.3843, 0.0468, 0.724], ["O", 0.1532, 0.8315, 0.9677], ["O", 0.427, 0.6928, 0.7682], ["O", 0.9997, 0.4739, 0.9652], ["O", 0.3497, 0.1499, 0.6135], ["O", 0.7107, 0.7889, 0.8591], ["Si", 0.1388, 0.6081, 0.6798], ["O", 0.0343, 0.3817, 0.7501], ["O", 0.801, 0.0577, 0.8369], ["O", 0.5135, 0.5291, 0.9632], ["O", 0.7906, 0.9638, 0.6528], ["O", 0.9299, 0.4358, 0.7959], ["Si", 0.0729, 0.4055, 0.9443], ["O", 0.9896, 0.0153, 0.6129], ["Si", 0.6906, 0.3351, 0.6465], ["Si", 0.1652, 0.4971, 0.6259], ["O", 0.1688, 0.3567, 0.6126], ["O", 0.8283, 0.9035, 0.7967], ["O", 0.6878, 0.1566, 0.9201], ["Si", 0.457, 0.8387, 0.6943], ["O", 0.8219, 0.0451, 0.8908], ["Tm", 0.1763, 0.6865, 0.842], ["O", 0.9981, 0.6862, 0.8167], ["Si", 0.0657, 0.9213, 0.6974], ["O", 0.2334, 0.4325, 0.7975], ["Si", 0.2555, 0.4108, 0.8694], ["Si", 0.4601, 0.6318, 0.7376], ["O", 0.0787, 0.6803, 0.6579], ["Si", 0.0143, 0.8303, 0.9527], ["Tm", 0.8009, 0.7268, 0.8198], ["Si", 0.3249, 0.6909, 0.9337], ["O", 0.5232, 0.7688, 0.7164], ["O", 0.4996, 0.0985, 0.8595], ["Si", 0.5951, 0.6836, 0.944], ["O", 0.1749, 0.2506, 0.7576], ["Si", 0.7926, 0.0285, 0.803], ["O", 0.4951, 0.0089, 0.6118], ["Tm", 0.7154, 0.2475, 0.7072], ["O", 0.6306, 0.6825, 0.6546], ["Si", 0.835, 0.199, 0.9011], ["Tm", 0.5759, 0.579, 0.8848], ["Tm", 0.4259, 0.901, 0.7872], ["Tm", 0.3926, 0.2813, 0.9255], ["Si", 0.139, 0.8395, 0.6453], ["O", 0.812, 0.1624, 0.9676], ["O", 0.5486, 0.5542, 0.7448], ["O", 0.5158, 0.5022, 0.6121], ["O", 0.5253, 0.0181, 0.9661], ["O", 0.0578, 0.8323, 0.9196], ["O", 0.3846, 0.4229, 0.8473], ["O", 0.9752, 0.9697, 0.8539], ["O", 0.8016, 0.6618, 0.6132], ["O", 0.2627, 0.1098, 0.8517], ["O", 0.2159, 0.5336, 0.8631], ["O", 0.3348, 0.6906, 0.9674], ["Si", 0.9726, 0.1455, 0.6923], ["O", 0.8684, 0.6888, 0.9654], ["O", 0.9738, 0.2829, 0.9217], ["O", 0.6321, 0.827, 0.6112], ["O", 0.5181, 0.8487, 0.6629], ["O", 0.3107, 0.8218, 0.9207], ["O", 0.694, 0.3319, 0.6122], ["O", 0.1269, 0.1539, 0.8121], ["O", 0.9374, 0.1985, 0.7891], ["O", 0.1691, 0.5015, 0.66], ["O", 0.7457, 0.2636, 0.7568], ["O", 0.1849, 0.5401, 0.9249], ["Tm", 0.6026, 0.3988, 0.7568], ["O", 0.4902, 0.9989, 0.7052], ["Si", 0.8185, 0.9628, 0.862], ["O", 0.9827, 0.7628, 0.7122], ["Si", 0.3771, 0.5956, 0.7972], ["O", 0.1201, 0.2476, 0.8638], ["O", 0.5378, 0.1888, 0.655], ["O", 0.3365, 0.6983, 0.8147], ["O", 0.2343, 0.0069, 0.7078], ["O", 0.6623, 0.8189, 0.9658], ["Si", 0.1573, 0.3585, 0.7344], ["Si", 0.6699, 0.1591, 0.9537], ["Si", 0.4227, 0.0755, 0.6329], ["O", 0.0104, 0.6411, 0.7578], ["O", 0.3069, 0.6422, 0.6127], ["O", 0.1173, 0.2846, 0.7049], ["O", 0.5235, 0.5954, 0.8082], ["O", 0.8323, 0.1406, 0.705], ["O", 0.5781, 0.3874, 0.8983], ["O", 0.6489, 0.0154, 0.7911], ["Si", 0.6555, 0.5798, 0.6332], ["O", 0.0282, 0.5401, 0.7061], ["O", 0.8365, 0.3017, 0.8765], ["Tm", 0.6531, 0.3111, 0.8664], ["O", 0.6971, 0.6773, 0.9206], ["Si", 0.9176, 0.0857, 0.6334], ["Si", 0.9461, 0.6078, 0.7248], ["Si", 0.2271, 0.9022, 0.9084], ["O", 0.486, 0.3306, 0.8003], ["O", 0.8063, 0.3344, 0.6669], ["O", 0.0227, 0.495, 0.6123], ["O", 0.3411, 0.1896, 0.9654]]}, "definitions": "The barrier for holes is the channel's valence edge less the insulator's, and that for electrons is the insulator's conduction edge less the channel's. By our own rule, the glass's valence edge passes over one filled level for every 20 anions, which in oxides usually puts it 0.2 to 0.7 eV under the highest, and with nitrogen can put it further. Its conduction edge passes over up to as many empty levels that are spread over fewer than ten atoms.", "run_times": ["r²SCAN and HSE06 on the channel's crystal in our DFT code (8 atoms): 8 s on 16 vCPUs (Intel Xeon).", "melt, quench and vibrations of the glass with PET-MAD, 6 runs (116 atoms): 1,670 to 2,416 s each on 4 vCPUs (AMD EPYC, Intel Xeon).", "r²SCAN relaxation of the glass in our DFT code, 6 runs (116 atoms): 146 to 759 s each on 16 vCPUs (AMD EPYC, Intel Xeon).", "levels of the glass in our DFT code, once with HSE06 and twice with dielectric-dependent PBE0, 6 runs (116 atoms): 254 to 1,258 s each on 16 vCPUs (AMD EPYC, Intel Xeon).", "melt and quench of the insulator on the channel with PET-MAD, 10 runs (296 atoms): 1,083 to 3,422 s each on 16 vCPUs (AMD EPYC).", "r²SCAN relaxation of the stack in our DFT code, 10 runs (392 atoms): 172 to 1,094 s each on 16 vCPUs (AMD EPYC, Intel Xeon)."]}